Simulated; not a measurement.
{"material": "amorphous Al₀.₅Si₀.₅O₁.₂₇N₀.₃₂ on monolayer MoSe₂", "family": "amorphous insulators on monolayer channels", "design": {"channel": "MoSe2", "host": "Si", "guest": "Al", "share": 0.5, "nitrogen": 0.2}, "what": "one periodic stack of amorphous Al₀.₅Si₀.₅O₁.₂₇N₀.₃₂ and monolayer MoSe₂, with two interfaces", "formula": "Al28Mo12H8N18O75Se24Si28", "method": "A stack is periodic, with one perfect trigonal prismatic sheet of 12 formula units between the two faces of a film of the insulator. The film was melted and quenched alone by the learned potential PET-MAD, with every mass set to 25 u, and four hydrogens on each face, which extra anions balance (two H₂O in an oxide). Restraints kept it within 21 Å, the anions apart, and each hydrogen on an anion near its face. That potential, with D3's dispersion, laid the sheet on the film and set the stack's height. Then r²SCAN+rVV10 relaxed its atoms for up to about eight steps at Γ, and r²SCAN at one other k-point lined up the sheet and the film's middle by the potentials at their atoms. The insulator's edges are medians over 6 cells of the glass alone, which PET-MAD quenched and r²SCAN relaxed. They are from PBE0 with 1/ε∞ of exact exchange, in one snapshot of PET-MAD's zero-point and 300 K vibrations. The sheet is cut from the 2H crystal, as r²SCAN+rVV10 relaxes that. Its edges are the free sheet's in HSE06, each moved as spin–orbit coupling moves r²SCAN's. The code is our DFT code, but for the crystal, the spin–orbit shifts and the glass's ε∞, which are VASP's.", "check_against_measurements": {"summary": "This method failed its check, against 20 barriers for holes by photoemission on MoS₂ and WS₂ of one or more layers. A change of insulator was 1.31 eV off (root mean square), where 0.5 was allowed and predicting no change gives 1.28. The values were 1.0 eV off, and the worst, one each of TiO₂ and ZnO, 2.5 eV. Three changes of channel on silica were 0.95 eV off, against 0.57. Six conduction edges by internal photoemission were from 0.4 eV too low to 1.4 eV too high. These figures are from before hydrogen was tethered to the anions in the melt. The channel's gap, which the barrier for electrons subtracts, is unchecked, as are the density, the permittivity and the bonds.", "properties": {}}, "caveats": ["The barriers rest on the dipoles of the film's faces, which the potential and the assumed amount of hydrogen set, and the standard errors leave that out. The potential feels no long-range field, and nothing keeps a film unpolarised. So a stack's barriers are for the film's middle, between faces whose own can differ by 2 eV. An insulator that is grown on a sheet may meet it quite differently, and its screening of the sheet's gap isn't included.", "A stack has a gap if r²SCAN gives it over 0.3 eV at its one k-point. The others are averaged in, and the mean is unsound if they are the majority.", "By our own rule, a cell is partly crystallised if its cations' strongest Bragg peak is over half a perfect crystal's. Glassy ones have 0.15 to 0.4 of it, and some lie between.", "The hybrid's gaps of these glasses can miss those of real films by about 2 eV either way. Silica's is 9.9 eV against a measured 8.9 (Afanas'ev and Stesmans, 2000).", "The quick quench leaves defects in some films, such as molecules of water, or silicon with under four anions."], "this_stack": {"electron_barrier_ev": 1.724, "hole_barrier_ev": 3.364, "r2scan_gap_at_one_k_point_ev": 2.002}, "mean_of_all_stacks": {"electron_barrier_ev": 1.979, "hole_barrier_ev": 3.114, "percent_with_a_gap": 93.75}, "partly_crystallised": false, "strongest_bragg_peak_of_the_cations": 0.172, "closest_pair_across_without_hydrogen": {"atoms": "Se–O", "angstrom": 2.98}, "hydrogens_on_no_anion": 0, "oxygens_with_two_or_more_hydrogens": 0, "silicons_with_under_four_anions": 0, "quench_ps": 14.4, "structure_from_learned_potential": {"lattice_angstrom": [[11.46, 0.0, 0.0], [-5.73, 9.924, 0.0], [0.0, 0.0, 27.552]], "sites_fractional": [["Mo", 0.173, 0.6824, 0.0659], ["Se", 0.84, 0.3462, 0.0054], ["Se", 0.8391, 0.3462, 0.1259], ["Mo", 0.3395, 0.013, 0.0655], ["Se", 0.0064, 0.6804, 0.0054], ["Se", 0.0055, 0.68, 0.1259], ["Mo", 0.1734, 0.1798, 0.0656], ["Se", 0.8405, 0.8471, 0.0054], ["Se", 0.8393, 0.8455, 0.1258], ["Mo", 0.3409, 0.5137, 0.0656], ["Se", 0.0055, 0.1781, 0.0064], ["Se", 0.0062, 0.1791, 0.1256], ["Mo", 0.5061, 0.8465, 0.0653], ["Se", 0.1729, 0.5146, 0.0071], ["Se", 0.1717, 0.5134, 0.1248], ["Mo", 0.5061, 0.3467, 0.0653], ["Se", 0.173, 0.0134, 0.0055], ["Se", 0.1731, 0.0133, 0.1256], ["Mo", 0.6738, 0.6801, 0.0651], ["Se", 0.3392, 0.3468, 0.0052], ["Se", 0.34, 0.3469, 0.1255], ["Mo", 0.8391, 0.012, 0.066], ["Se", 0.5063, 0.6796, 0.0051], ["Se", 0.5084, 0.6812, 0.1248], ["Mo", 0.6732, 0.1799, 0.0656], ["Se", 0.3393, 0.8467, 0.0054], ["Se", 0.3405, 0.8476, 0.1259], ["Mo", 0.8402, 0.5131, 0.0655], ["Se", 0.5063, 0.1798, 0.0056], ["Se", 0.5063, 0.1804, 0.1253], ["Mo", 0.0066, 0.8465, 0.0657], ["Se", 0.6735, 0.5128, 0.0053], ["Se", 0.6731, 0.5133, 0.1252], ["Mo", 0.0046, 0.3449, 0.0657], ["Se", 0.6736, 0.0132, 0.0055], ["Se", 0.6723, 0.0129, 0.1256], ["N", 0.8793, 0.7948, 0.5645], ["Si", 0.0884, 0.4556, 0.5574], ["O", 0.9092, 0.626, 0.6309], ["N", 0.1027, 0.3456, 0.5985], ["Si", 0.619, 0.0657, 0.7455], ["O", 0.573, 0.4172, 0.7716], ["O", 0.8116, 0.5267, 0.3371], ["O", 0.3853, 0.1742, 0.8067], ["O", 0.3715, 0.1104, 0.5674], ["Al", 0.23, 0.1931, 0.428], ["Al", 0.898, 0.803, 0.7986], ["O", 0.2305, 0.908, 0.7552], ["Si", 0.7612, 0.1922, 0.522], ["O", 0.3038, 0.2612, 0.3351], ["Al", 0.2232, 0.4521, 0.4595], ["Al", 0.8916, 0.9323, 0.3515], ["Al", 0.3494, 0.1385, 0.3396], ["N", 0.9875, 0.5296, 0.8781], ["Si", 0.8867, 0.0886, 0.7931], ["O", 0.9538, 0.5486, 0.4332], ["O", 0.219, 0.0532, 0.3977], ["O", 0.739, 0.2465, 0.5745], ["Si", 0.9516, 0.2951, 0.2928], ["Al", 0.1043, 0.6023, 0.2992], ["O", 0.1456, 0.9168, 0.5949], ["O", 0.0972, 0.3748, 0.509], ["O", 0.7359, 0.0319, 0.765], ["O", 0.6964, 0.8165, 0.3507], ["N", 0.6251, 0.0459, 0.3925], ["O", 0.6465, 0.6311, 0.628], ["N", 0.9532, 0.4328, 0.6877], ["O", 0.5384, 0.6903, 0.2791], ["O", 0.9474, 0.9823, 0.2943], ["O", 0.4339, 0.5243, 0.6925], ["O", 0.7309, 0.489, 0.5622], ["Al", 0.5864, 0.8795, 0.5034], ["O", 0.2762, 0.8862, 0.5193], ["O", 0.6943, 0.2253, 0.7427], ["O", 0.166, 0.3764, 0.6993], ["Al", 0.2603, 0.9733, 0.4583], ["O", 0.1258, 0.4055, 0.8345], ["N", 0.781, 0.3345, 0.4937], ["O", 0.3269, 0.5135, 0.403], ["O", 0.7173, 0.8597, 0.4935], ["Si", 0.3721, 0.5993, 0.5475], ["O", 0.4543, 0.8617, 0.4595], ["O", 0.014, 0.0429, 0.547], ["O", 0.2992, 0.7128, 0.2743], ["Al", 0.3683, 0.0318, 0.7835], ["O", 0.5534, 0.9977, 0.6941], ["O", 0.5019, 0.0081, 0.7861], ["O", 0.0264, 0.6972, 0.2902], ["Al", 0.5953, 0.8971, 0.3566], ["O", 0.0482, 0.347, 0.9203], ["N", 0.1391, 0.6572, 0.7944], ["O", 0.9463, 0.199, 0.2471], ["Si", 0.1801, 0.7514, 0.7427], ["Si", 0.8949, 0.6815, 0.3164], ["Si", 0.1033, 0.4827, 0.8893], ["Si", 0.0108, 0.9266, 0.5897], ["Al", 0.8237, 0.9082, 0.5426], ["Al", 0.4295, 0.8614, 0.6644], ["O", 0.9972, 0.225, 0.7659], ["N", 0.1675, 0.8141, 0.425], ["O", 0.9636, 0.4779, 0.5632], ["Si", 0.9308, 0.5684, 0.6795], ["O", 0.0293, 0.4494, 0.2722], ["O", 0.448, 0.0959, 0.448], ["Si", 0.1109, 0.6474, 0.4195], ["O", 0.7643, 0.9597, 0.593], ["O", 0.4172, 0.3999, 0.8449], ["O", 0.0335, 0.2832, 0.3381], ["O", 0.4759, 0.734, 0.6577], ["O", 0.4517, 0.7627, 0.5389], ["Si", 0.845, 0.998, 0.6453], ["Al", 0.9801, 0.2175, 0.3955], ["O", 0.5549, 0.975, 0.3054], ["Al", 0.3059, 0.7542, 0.4999], ["Al", 0.787, 0.6376, 0.5969], ["N", 0.6813, 0.3767, 0.4131], ["Si", 0.7983, 0.4023, 0.5517], ["O", 0.0469, 0.7002, 0.7092], ["O", 0.2976, 0.2947, 0.6477], ["O", 0.1674, 0.1977, 0.8795], ["O", 0.9874, 0.9913, 0.6384], ["Si", 0.2996, 0.606, 0.3645], ["Al", 0.1471, 0.889, 0.3679], ["O", 0.7957, 0.2398, 0.3075], ["O", 0.403, 0.3206, 0.4202], ["Al", 0.8337, 0.3777, 0.739], ["Al", 0.1635, 0.3609, 0.7699], ["Al", 0.3913, 0.4146, 0.3655], ["Al", 0.6436, 0.1456, 0.335], ["Al", 0.0453, 0.242, 0.8735], ["Si", 0.377, 0.6198, 0.2689], ["N", 0.1537, 0.6078, 0.3641], ["N", 0.5549, 0.2543, 0.3299], ["O", 0.7624, 0.676, 0.7676], ["O", 0.2539, 0.2675, 0.5539], ["Al", 0.2482, 0.5994, 0.8193], ["Al", 0.5299, 0.2991, 0.451], ["Si", 0.732, 0.5232, 0.7635], ["O", 0.8918, 0.129, 0.8496], ["O", 0.7744, 0.4971, 0.7078], ["N", 0.8822, 0.9414, 0.7846], ["Si", 0.6397, 0.671, 0.3168], ["O", 0.3617, 0.8941, 0.6127], ["N", 0.2982, 0.3112, 0.7556], ["O", 0.2962, 0.5452, 0.7689], ["Si", 0.5067, 0.6142, 0.6416], ["O", 0.3438, 0.5408, 0.2188], ["Al", 0.3771, 0.8711, 0.3107], ["Si", 0.8317, 0.3896, 0.4357], ["O", 0.875, 0.152, 0.5211], ["Si", 0.2638, 0.3599, 0.6015], ["O", 0.9253, 0.0459, 0.397], ["O", 0.978, 0.7431, 0.8335], ["Si", 0.5409, 0.0242, 0.4429], ["O", 0.8955, 0.1522, 0.6603], ["O", 0.4861, 0.3137, 0.5096], ["N", 0.8465, 0.4901, 0.792], ["O", 0.4211, 0.7662, 0.3594], ["O", 0.6263, 0.0563, 0.498], ["Al", 0.7228, 0.8637, 0.7461], ["O", 0.5549, 0.7604, 0.7576], ["O", 0.2265, 0.6054, 0.5533], ["O", 0.1393, 0.2786, 0.4334], ["N", 0.5725, 0.5198, 0.3476], ["O", 0.891, 0.2974, 0.4155], ["N", 0.2632, 0.6126, 0.885], ["Si", 0.3045, 0.3659, 0.7], ["Al", 0.0107, 0.3203, 0.6652], ["O", 0.7575, 0.8891, 0.6854], ["Si", 0.4217, 0.3273, 0.7949], ["N", 0.2908, 0.96, 0.325], ["O", 0.7772, 0.6983, 0.2895], ["O", 0.9618, 0.8119, 0.3566], ["O", 0.3081, 0.7499, 0.7119], ["N", 0.3903, 0.5239, 0.5962], ["O", 0.3641, 0.524, 0.4984], ["Si", 0.2906, 0.9486, 0.5772], ["Si", 0.6569, 0.4265, 0.3569], ["O", 0.2049, 0.6141, 0.4589], ["Si", 0.3456, 0.2049, 0.5313], ["Al", 0.0374, 0.2074, 0.5429], ["O", 0.3159, 0.5242, 0.3173], ["Al", 0.412, 0.6635, 0.7265], ["Si", 0.9858, 0.6059, 0.8233], ["O", 0.2427, 0.1111, 0.4858], ["H", 0.2752, 0.5351, 0.1967], ["H", 0.5505, 0.2687, 0.2932], ["H", 0.9488, 0.0581, 0.2781], ["H", 0.0291, 0.2339, 0.2292], ["H", 0.8922, 0.4603, 0.8879], ["H", 0.3405, 0.3404, 0.8653], ["H", 0.2941, 0.698, 0.9043], ["H", 0.1648, 0.1226, 0.8633]]}, "structure_after_r2scan": {"lattice_angstrom": [[11.46, 0.0, 0.0], [-5.73, 9.924, 0.0], [0.0, 0.0, 27.552]], "sites_fractional": [["Mo", 0.1763, 0.6895, 0.0694], ["Se", 0.8427, 0.3536, 0.0085], ["Se", 0.8427, 0.3534, 0.1295], ["Mo", 0.3433, 0.0208, 0.0691], ["Se", 0.0098, 0.688, 0.0088], ["Se", 0.0091, 0.6877, 0.1298], ["Mo", 0.1773, 0.1875, 0.0687], ["Se", 0.8435, 0.8543, 0.0087], ["Se", 0.8428, 0.8533, 0.1298], ["Mo", 0.3443, 0.521, 0.0688], ["Se", 0.0086, 0.185, 0.0091], ["Se", 0.0109, 0.1872, 0.129], ["Mo", 0.5099, 0.8541, 0.069], ["Se", 0.1762, 0.5221, 0.0098], ["Se", 0.1747, 0.5202, 0.128], ["Mo", 0.5099, 0.3541, 0.0687], ["Se", 0.1765, 0.0203, 0.0086], ["Se", 0.1768, 0.0212, 0.1294], ["Mo", 0.6771, 0.6877, 0.0689], ["Se", 0.3434, 0.3544, 0.0081], ["Se", 0.3438, 0.3538, 0.1289], ["Mo", 0.8427, 0.0195, 0.0696], ["Se", 0.5104, 0.6877, 0.0084], ["Se", 0.5109, 0.6881, 0.129], ["Mo", 0.6766, 0.1874, 0.0691], ["Se", 0.3431, 0.8542, 0.0087], ["Se", 0.3439, 0.8549, 0.1297], ["Mo", 0.8436, 0.5205, 0.0691], ["Se", 0.5099, 0.1872, 0.0086], ["Se", 0.51, 0.1879, 0.1293], ["Mo", 0.0096, 0.8541, 0.0693], ["Se", 0.6773, 0.5209, 0.0086], ["Se", 0.6765, 0.5204, 0.1292], ["Mo", 0.008, 0.3524, 0.0688], ["Se", 0.677, 0.0206, 0.0088], ["Se", 0.676, 0.0205, 0.1296], ["N", 0.8772, 0.7935, 0.5643], ["Si", 0.0866, 0.4518, 0.5574], ["O", 0.9104, 0.6263, 0.6301], ["N", 0.1024, 0.3422, 0.5979], ["Si", 0.6198, 0.0666, 0.7446], ["O", 0.5741, 0.4248, 0.7704], ["O", 0.8103, 0.5221, 0.335], ["O", 0.3947, 0.1781, 0.8044], ["O", 0.3751, 0.1084, 0.5657], ["Al", 0.2282, 0.1895, 0.4276], ["Al", 0.9019, 0.8086, 0.7976], ["O", 0.2326, 0.9095, 0.754], ["Si", 0.7569, 0.1906, 0.5205], ["O", 0.3042, 0.2572, 0.3313], ["Al", 0.2193, 0.4467, 0.4593], ["Al", 0.891, 0.9277, 0.3491], ["Al", 0.3488, 0.1352, 0.3371], ["N", 0.9851, 0.5319, 0.8778], ["Si", 0.8877, 0.0928, 0.7925], ["O", 0.9515, 0.5459, 0.4304], ["O", 0.2125, 0.0492, 0.3965], ["O", 0.7314, 0.2434, 0.5726], ["Si", 0.9547, 0.2925, 0.2927], ["Al", 0.1061, 0.5993, 0.298], ["O", 0.1462, 0.9179, 0.5927], ["O", 0.0928, 0.3705, 0.5085], ["O", 0.7382, 0.035, 0.7634], ["O", 0.6963, 0.8118, 0.3472], ["N", 0.6236, 0.0423, 0.3908], ["O", 0.6455, 0.6287, 0.6276], ["N", 0.9509, 0.432, 0.6872], ["O", 0.5363, 0.6807, 0.2761], ["O", 0.9546, 0.9796, 0.2928], ["O", 0.4335, 0.5254, 0.6925], ["O", 0.7304, 0.4887, 0.5617], ["Al", 0.5835, 0.8772, 0.5019], ["O", 0.2759, 0.8838, 0.518], ["O", 0.6913, 0.2265, 0.7421], ["O", 0.1673, 0.3789, 0.699], ["Al", 0.2569, 0.9695, 0.4576], ["O", 0.1269, 0.4082, 0.8351], ["N", 0.7813, 0.3346, 0.4924], ["O", 0.3248, 0.509, 0.4035], ["O", 0.7152, 0.8579, 0.4934], ["Si", 0.3701, 0.5958, 0.5473], ["O", 0.4517, 0.8585, 0.458], ["O", 0.012, 0.0416, 0.5459], ["O", 0.2991, 0.7058, 0.2747], ["Al", 0.371, 0.0325, 0.7821], ["O", 0.5536, 0.9986, 0.693], ["O", 0.5026, 0.0059, 0.7854], ["O", 0.0268, 0.6928, 0.2891], ["Al", 0.5973, 0.8943, 0.3554], ["O", 0.0448, 0.3503, 0.921], ["N", 0.1391, 0.658, 0.7941], ["O", 0.9479, 0.1933, 0.2481], ["Si", 0.1809, 0.7517, 0.7424], ["Si", 0.8947, 0.6771, 0.3145], ["Si", 0.1013, 0.4866, 0.8904], ["Si", 0.01, 0.9256, 0.5886], ["Al", 0.8207, 0.9061, 0.5426], ["Al", 0.4294, 0.8607, 0.664], ["O", 0.998, 0.2293, 0.7648], ["N", 0.1653, 0.8111, 0.424], ["O", 0.9609, 0.4727, 0.5629], ["Si", 0.9313, 0.5688, 0.6791], ["O", 0.0313, 0.4457, 0.2713], ["O", 0.4445, 0.0918, 0.4453], ["Si", 0.1096, 0.6449, 0.4182], ["O", 0.7642, 0.9587, 0.5933], ["O", 0.4193, 0.3987, 0.845], ["O", 0.0375, 0.2845, 0.3384], ["O", 0.4775, 0.7353, 0.6567], ["O", 0.4494, 0.7588, 0.5372], ["Si", 0.8459, 0.997, 0.6455], ["Al", 0.9768, 0.2136, 0.3947], ["O", 0.5556, 0.9698, 0.3039], ["Al", 0.3031, 0.7502, 0.4989], ["Al", 0.7867, 0.6364, 0.5969], ["N", 0.6791, 0.3724, 0.4109], ["Si", 0.796, 0.4005, 0.5507], ["O", 0.0484, 0.7005, 0.7084], ["O", 0.298, 0.2941, 0.6481], ["O", 0.164, 0.2001, 0.8794], ["O", 0.9885, 0.9908, 0.6375], ["Si", 0.301, 0.6034, 0.3651], ["Al", 0.1461, 0.8862, 0.3668], ["O", 0.7986, 0.2357, 0.3079], ["O", 0.3997, 0.3157, 0.4171], ["Al", 0.8311, 0.3793, 0.7387], ["Al", 0.1652, 0.3629, 0.7706], ["Al", 0.3872, 0.4103, 0.3619], ["Al", 0.6434, 0.1413, 0.3331], ["Al", 0.043, 0.2463, 0.8739], ["Si", 0.3741, 0.6104, 0.2685], ["N", 0.1558, 0.6066, 0.3632], ["N", 0.5557, 0.2509, 0.3271], ["O", 0.7669, 0.6829, 0.7658], ["O", 0.2584, 0.2658, 0.5544], ["Al", 0.2463, 0.5989, 0.8199], ["Al", 0.5263, 0.295, 0.4481], ["Si", 0.7334, 0.5286, 0.7624], ["O", 0.8903, 0.1354, 0.8486], ["O", 0.7749, 0.4994, 0.707], ["N", 0.8854, 0.9465, 0.7849], ["Si", 0.6392, 0.6651, 0.314], ["O", 0.3602, 0.8909, 0.6117], ["N", 0.2984, 0.3125, 0.7559], ["O", 0.2972, 0.5471, 0.7696], ["Si", 0.5067, 0.6144, 0.6416], ["O", 0.3284, 0.5211, 0.221], ["Al", 0.378, 0.8668, 0.3099], ["Si", 0.8297, 0.3872, 0.4341], ["O", 0.8692, 0.1484, 0.5211], ["Si", 0.2638, 0.3572, 0.6015], ["O", 0.9146, 0.0408, 0.3936], ["O", 0.9797, 0.7471, 0.8325], ["Si", 0.5381, 0.0209, 0.4407], ["O", 0.8964, 0.1514, 0.6602], ["O", 0.487, 0.3113, 0.5071], ["N", 0.8462, 0.494, 0.7911], ["O", 0.4237, 0.7626, 0.3591], ["O", 0.623, 0.0543, 0.496], ["Al", 0.7261, 0.8647, 0.7466], ["O", 0.5578, 0.7623, 0.7574], ["O", 0.2238, 0.6022, 0.5526], ["O", 0.1356, 0.2729, 0.4328], ["N", 0.5712, 0.5145, 0.3451], ["O", 0.8888, 0.294, 0.4147], ["N", 0.2612, 0.6159, 0.8856], ["Si", 0.3044, 0.3663, 0.7002], ["Al", 0.0098, 0.3194, 0.6669], ["O", 0.7607, 0.8876, 0.6856], ["Si", 0.424, 0.3294, 0.7941], ["N", 0.2919, 0.9563, 0.3247], ["O", 0.7773, 0.6932, 0.287], ["O", 0.9597, 0.8067, 0.3549], ["O", 0.3087, 0.7489, 0.7115], ["N", 0.389, 0.5226, 0.5964], ["O", 0.3594, 0.518, 0.4985], ["Si", 0.291, 0.9467, 0.576], ["Si", 0.6555, 0.4218, 0.3545], ["O", 0.2015, 0.6102, 0.4582], ["Si", 0.3481, 0.2038, 0.5304], ["Al", 0.031, 0.2039, 0.5431], ["O", 0.32, 0.5199, 0.3186], ["Al", 0.4133, 0.6647, 0.7275], ["Si", 0.9858, 0.6088, 0.8228], ["O", 0.244, 0.1097, 0.4849], ["H", 0.2548, 0.5122, 0.2007], ["H", 0.5516, 0.2646, 0.2904], ["H", 0.9597, 0.0558, 0.2757], ["H", 0.0141, 0.2324, 0.2227], ["H", 0.8894, 0.4618, 0.8869], ["H", 0.3423, 0.3379, 0.8649], ["H", 0.2898, 0.7027, 0.9038], ["H", 0.1488, 0.1125, 0.8708]]}, "definitions": "The barrier for holes is the channel's valence edge less the insulator's, and that for electrons is the insulator's conduction edge less the channel's. By our own rule, the glass's valence edge passes over one filled level for every 20 anions, which in oxides usually puts it 0.2 to 0.7 eV under the highest, and with nitrogen can put it further. Its conduction edge passes over up to as many empty levels that are spread over fewer than ten atoms.", "run_times": ["r²SCAN and HSE06 on the channel in our DFT code, 2 runs (3 to 12 atoms): 10 to 58 s each on 16 vCPUs (AMD EPYC).", "melt, quench and vibrations of the glass with PET-MAD, 6 runs (124 atoms): 2,225 to 3,241 s each on 4 vCPUs (AMD EPYC).", "r²SCAN relaxation of the glass in our DFT code, 6 runs (124 atoms): 115 to 308 s each on 16 vCPUs (AMD EPYC, Intel Xeon).", "levels of the glass in our DFT code, once with HSE06 and twice with dielectric-dependent PBE0, 6 runs (124 atoms): 202 to 381 s each on 16 vCPUs (AMD EPYC, Intel Xeon).", "melt and quench of the film with PET-MAD, 16 runs (157 atoms): 2,456 to 3,215 s each on 4 vCPUs (AMD EPYC).", "relaxation of the sheet on the film with PET-MAD and D3, 16 runs (193 atoms): 375 to 791 s each on 4 vCPUs (AMD EPYC).", "r²SCAN+rVV10 relaxation of the stack in our DFT code, 16 runs (193 atoms): 83 to 189 s each on 16 vCPUs (AMD EPYC, Intel Xeon)."]}